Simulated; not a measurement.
{"material": "amorphous Y₀.₇P₀.₃O₁.₈ on monolayer WSe₂", "family": "amorphous insulators on monolayer channels", "design": {"channel": "WSe2", "host": "Y", "guest": "P", "share": 0.3, "nitrogen": 0}, "what": "one cell of amorphous Y₀.₇P₀.₃O₁.₈", "formula": "Y25O65P11", "method": "Quenched from the melt with the learned potential PET-MAD, which also gave the vibrations, and relaxed with its cell in r²SCAN (our DFT code). The gap with vibrations is from one snapshot, so its difference from the gap at rest is noisy. A gap is at Γ. It passes over one filled level for every 20 anions, and up to as many empty ones that are spread over fewer than ten atoms. The optical permittivity is from r²SCAN in VASP.", "check_against_measurements": {"summary": "This method failed its check, against 20 barriers for holes by photoemission on MoS₂ and WS₂ of one or more layers. A change of insulator was 1.31 eV off (root mean square), where 0.5 was allowed and predicting no change gives 1.28. The values were 1.0 eV off, and the worst, one each of TiO₂ and ZnO, 2.5 eV. Three changes of channel on silica were 0.95 eV off, against 0.57. Six conduction edges by internal photoemission were from 0.4 eV too low to 1.4 eV too high. These figures are from before hydrogen was tethered to the anions in the melt. The channel's gap, which the barrier for electrons subtracts, is unchecked, as are the density, the permittivity and the bonds.", "properties": {}}, "caveats": ["By our own rule, a cell is partly crystallised if its cations' strongest Bragg peak is over half a perfect crystal's. Glassy ones have 0.15 to 0.4 of it, and some lie between.", "The hybrid's gaps of these glasses can miss those of real films by about 2 eV either way. Silica's is 9.9 eV against a measured 8.9 (Afanas'ev and Stesmans, 2000)."], "quench_ps": 14.1, "partly_crystallised": false, "density_g_cm3": 4.168, "optical_permittivity_zz": 3.097, "gap_ev": {"r2scan": 4.808, "hse06": 5.862, "dielectric_dependent_pbe0": 7.295, "dielectric_dependent_pbe0_with_vibrations": 6.75}, "cations": {"P": {"anions_around": 4.0, "median_bond_angstrom": 1.543}, "Y": {"anions_around": 6.72, "median_bond_angstrom": 2.31}}, "largest_force_left_ev_angstrom": 0.019, "structure_from_learned_potential": {"lattice_angstrom": [[11.243, 0.0, 0.0], [0.0, 11.243, 0.0], [0.0, 0.0, 11.243]], "sites_fractional": [["O", 0.9541, 0.1951, 0.7382], ["O", 0.072, 0.3455, 0.9254], ["O", 0.373, 0.8431, 0.323], ["O", 0.2969, 0.5924, 0.8897], ["Y", 0.2922, 0.657, 0.235], ["O", 0.0035, 0.4838, 0.7651], ["O", 0.2796, 0.4334, 0.6546], ["O", 0.4062, 0.3286, 0.9227], ["O", 0.9335, 0.4936, 0.3539], ["P", 0.1465, 0.0881, 0.4781], ["P", 0.536, 0.9471, 0.6181], ["O", 0.037, 0.3026, 0.3289], ["O", 0.1601, 0.7434, 0.3664], ["P", 0.6225, 0.3171, 0.6519], ["O", 0.488, 0.606, 0.2643], ["O", 0.9072, 0.2636, 0.113], ["P", 0.3339, 0.5116, 0.5562], ["O", 0.9877, 0.535, 0.9936], ["O", 0.9174, 0.7614, 0.408], ["O", 0.8236, 0.0027, 0.9652], ["Y", 0.5611, 0.1838, 0.4015], ["Y", 0.2321, 0.2148, 0.9596], ["O", 0.1492, 0.9564, 0.1555], ["Y", 0.8996, 0.1716, 0.9227], ["O", 0.2045, 0.7247, 0.0523], ["Y", 0.852, 0.0897, 0.6187], ["Y", 0.8315, 0.8175, 0.987], ["Y", 0.3553, 0.143, 0.6411], ["O", 0.6147, 0.3509, 0.3325], ["O", 0.6002, 0.384, 0.7687], ["Y", 0.0459, 0.6438, 0.5064], ["O", 0.7661, 0.6433, 0.8823], ["O", 0.1572, 0.0746, 0.343], ["Y", 0.037, 0.1282, 0.1785], ["P", 0.0292, 0.8624, 0.73], ["O", 0.7641, 0.1047, 0.4408], ["P", 0.6475, 0.6916, 0.8298], ["Y", 0.156, 0.9193, 0.9602], ["Y", 0.048, 0.4181, 0.145], ["Y", 0.0314, 0.8606, 0.2821], ["O", 0.4119, 0.6723, 0.0646], ["Y", 0.0918, 0.3143, 0.6753], ["O", 0.558, 0.1593, 0.9474], ["O", 0.5498, 0.6079, 0.8797], ["Y", 0.4238, 0.4781, 0.796], ["Y", 0.7296, 0.3144, 0.1795], ["Y", 0.7968, 0.5067, 0.7177], ["Y", 0.2516, 0.315, 0.3262], ["O", 0.4984, 0.0371, 0.5207], ["O", 0.7001, 0.2085, 0.6691], ["O", 0.0981, 0.4428, 0.4926], ["O", 0.9983, 0.8032, 0.8524], ["O", 0.4587, 0.5466, 0.6026], ["O", 0.9342, 0.7712, 0.1478], ["O", 0.175, 0.2604, 0.1487], ["O", 0.1925, 0.2143, 0.5164], ["O", 0.7076, 0.9152, 0.3427], ["O", 0.5035, 0.2773, 0.591], ["O", 0.239, 0.005, 0.5385], ["O", 0.5837, 0.358, 0.0518], ["Y", 0.7716, 0.7722, 0.5433], ["P", 0.9783, 0.4434, 0.8949], ["O", 0.2382, 0.2181, 0.7633], ["O", 0.8527, 0.3871, 0.8868], ["Y", 0.2968, 0.8199, 0.498], ["O", 0.8931, 0.0204, 0.2744], ["O", 0.7504, 0.5001, 0.1706], ["O", 0.6308, 0.8189, 0.8742], ["O", 0.3404, 0.8149, 0.9035], ["O", 0.6881, 0.1174, 0.2421], ["O", 0.0208, 0.0646, 0.5153], ["O", 0.2027, 0.4881, 0.2327], ["O", 0.4957, 0.9408, 0.1316], ["O", 0.6775, 0.6751, 0.4008], ["O", 0.1113, 0.965, 0.7636], ["O", 0.6828, 0.4125, 0.572], ["O", 0.4147, 0.2181, 0.1101], ["O", 0.9184, 0.3261, 0.5222], ["O", 0.2613, 0.6244, 0.536], ["P", 0.4937, 0.2615, 0.0088], ["Y", 0.5581, 0.8083, 0.262], ["O", 0.8778, 0.6213, 0.5985], ["O", 0.6599, 0.6733, 0.6954], ["O", 0.313, 0.0387, 0.9841], ["O", 0.0972, 0.781, 0.6406], ["Y", 0.5887, 0.57, 0.0868], ["O", 0.6715, 0.9374, 0.6245], ["Y", 0.5692, 0.5139, 0.4214], ["P", 0.9886, 0.3887, 0.426], ["Y", 0.821, 0.6555, 0.2602], ["P", 0.3137, 0.6991, 0.9712], ["O", 0.4774, 0.0027, 0.732], ["O", 0.3841, 0.171, 0.3397], ["O", 0.0681, 0.1019, 0.9854], ["O", 0.3591, 0.4462, 0.4382], ["P", 0.766, 0.0365, 0.3218], ["O", 0.909, 0.8992, 0.6694], ["O", 0.4759, 0.8288, 0.5876], ["Y", 0.4925, 0.9642, 0.9413], ["Y", 0.3388, 0.0282, 0.2006], ["O", 0.6846, 0.7332, 0.1295]]}, "structure_after_r2scan": {"lattice_angstrom": [[11.611, 0.202, 0.428], [0.202, 11.337, -0.158], [0.428, -0.158, 10.928]], "sites_fractional": [["O", 0.9737, 0.2008, 0.7431], ["O", 0.0583, 0.3513, 0.9412], ["O", 0.3711, 0.8382, 0.3355], ["O", 0.2909, 0.6011, 0.8821], ["Y", 0.3007, 0.6448, 0.2597], ["O", 0.9535, 0.474, 0.8043], ["O", 0.2864, 0.4437, 0.6468], ["O", 0.4229, 0.3176, 0.8858], ["O", 0.9423, 0.4891, 0.3625], ["P", 0.1659, 0.1142, 0.4773], ["P", 0.5112, 0.9436, 0.6221], ["O", 0.0492, 0.3012, 0.3553], ["O", 0.1571, 0.7521, 0.3631], ["P", 0.6305, 0.3252, 0.638], ["O", 0.4933, 0.614, 0.2647], ["O", 0.9164, 0.2552, 0.1483], ["P", 0.3443, 0.5089, 0.5372], ["O", 0.9359, 0.5134, 0.0444], ["O", 0.9166, 0.7458, 0.3806], ["O", 0.8318, 0.0011, 0.961], ["Y", 0.5761, 0.1645, 0.391], ["Y", 0.2438, 0.2193, 0.9724], ["O", 0.1547, 0.9581, 0.1733], ["Y", 0.9299, 0.1505, 0.9332], ["O", 0.1983, 0.7327, 0.063], ["Y", 0.8763, 0.1233, 0.6062], ["Y", 0.8191, 0.8173, 0.974], ["Y", 0.3609, 0.164, 0.6422], ["O", 0.6081, 0.3239, 0.3094], ["O", 0.6107, 0.4068, 0.7534], ["Y", 0.0418, 0.6461, 0.4877], ["O", 0.74, 0.6241, 0.8821], ["O", 0.2013, 0.1169, 0.3395], ["Y", 0.0475, 0.1308, 0.2123], ["P", 0.0062, 0.8608, 0.7226], ["O", 0.7775, 0.0931, 0.4366], ["P", 0.639, 0.69, 0.823], ["Y", 0.1796, 0.9295, 0.9705], ["Y", 0.0501, 0.4134, 0.1744], ["Y", 0.0334, 0.8307, 0.2442], ["O", 0.3944, 0.6474, 0.069], ["Y", 0.0979, 0.3338, 0.7055], ["O", 0.5526, 0.1649, 0.9822], ["O", 0.5309, 0.6251, 0.8703], ["Y", 0.4285, 0.4889, 0.7811], ["Y", 0.7308, 0.3055, 0.1484], ["Y", 0.7971, 0.5076, 0.6957], ["Y", 0.2931, 0.3054, 0.2912], ["O", 0.4894, 0.0341, 0.521], ["O", 0.7093, 0.2206, 0.6616], ["O", 0.0777, 0.452, 0.5257], ["O", 0.9428, 0.7782, 0.8098], ["O", 0.4605, 0.5485, 0.5815], ["O", 0.9272, 0.7596, 0.1157], ["O", 0.1707, 0.2661, 0.1537], ["O", 0.2029, 0.2329, 0.5333], ["O", 0.717, 0.9096, 0.3377], ["O", 0.515, 0.2793, 0.593], ["O", 0.2405, 0.0216, 0.5401], ["O", 0.5784, 0.3792, 0.0282], ["Y", 0.7693, 0.7765, 0.5288], ["P", 0.9416, 0.425, 0.9355], ["O", 0.2349, 0.2271, 0.7762], ["O", 0.8361, 0.3455, 0.9437], ["Y", 0.2715, 0.824, 0.5128], ["O", 0.9077, 0.9971, 0.2635], ["O", 0.7139, 0.4937, 0.1971], ["O", 0.6332, 0.8186, 0.8714], ["O", 0.3497, 0.8132, 0.9221], ["O", 0.7132, 0.1034, 0.2301], ["O", 0.0389, 0.0904, 0.488], ["O", 0.203, 0.4885, 0.2451], ["O", 0.504, 0.9242, 0.136], ["O", 0.6816, 0.6759, 0.3939], ["O", 0.0833, 0.9401, 0.7955], ["O", 0.6852, 0.4093, 0.5429], ["O", 0.3923, 0.2889, 0.1025], ["O", 0.9058, 0.3363, 0.542], ["O", 0.2717, 0.6171, 0.5009], ["P", 0.4907, 0.2854, 0.9997], ["Y", 0.5629, 0.8033, 0.2787], ["O", 0.8785, 0.6322, 0.5927], ["O", 0.6617, 0.6713, 0.6847], ["O", 0.3266, 0.0455, 0.0057], ["O", 0.0896, 0.7902, 0.6232], ["Y", 0.5862, 0.5782, 0.0762], ["O", 0.6387, 0.9125, 0.6201], ["Y", 0.5914, 0.502, 0.3869], ["P", 0.9889, 0.3913, 0.4474], ["Y", 0.8203, 0.6454, 0.2351], ["P", 0.3091, 0.6968, 0.9792], ["O", 0.4613, 0.0147, 0.7417], ["O", 0.4167, 0.1529, 0.3142], ["O", 0.0907, 0.1022, 0.0026], ["O", 0.3752, 0.4302, 0.4221], ["P", 0.7818, 0.0236, 0.3128], ["O", 0.9151, 0.9296, 0.6509], ["O", 0.4357, 0.8377, 0.6027], ["Y", 0.5016, 0.971, 0.9485], ["Y", 0.342, 0.9982, 0.222], ["O", 0.6852, 0.7292, 0.1263]]}, "run_times": ["r²SCAN and HSE06 on the channel in our DFT code, 2 runs (3 to 12 atoms): 24 to 45 s each on 16 vCPUs (AMD EPYC, Intel Xeon).", "melt, quench and vibrations of the glass with PET-MAD, 6 runs (101 atoms): 1,452 to 2,289 s each on 4 vCPUs (AMD EPYC).", "r²SCAN relaxation of the glass in our DFT code, 6 runs (101 atoms): 129 to 437 s each on 16 vCPUs (AMD EPYC).", "levels of the glass in our DFT code, once with HSE06 and twice with dielectric-dependent PBE0, 6 runs (101 atoms): 184 to 382 s each on 16 vCPUs (AMD EPYC).", "melt and quench of the film with PET-MAD, 16 runs (135 atoms): 2,142 to 3,860 s each on 4 vCPUs (AMD EPYC).", "relaxation of the sheet on the film with PET-MAD and D3, 16 runs (171 atoms): 523 to 756 s each on 4 vCPUs (AMD EPYC).", "r²SCAN+rVV10 relaxation of the stack in our DFT code, 16 runs (171 atoms): 76 to 296 s each on 16 vCPUs (AMD EPYC, Intel Xeon)."]}